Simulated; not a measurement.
{"formula": "Na2HP3O9", "space_group": "P-1", "property": "Bader charges", "method": {"name": "r²SCAN, with Bader's analysis of the density", "program": "our DFT code", "known_error": "In our tests on over 100 crystals, our DFT code's and VASP's mean charges of an element differed by 0.01 e in the median, and by about 0.3 e at most, in perchlorates, where our DFT code's match a calculation with all the electrons."}, "notes": ["Sites are numbered by element in the order of the structure's list, and are given only where an element's atoms differ by 0.05 e or more.", "A Bader charge is not an oxidation state: in a salt it's usually smaller, and in an alloy it also counts how the atoms share the space.", "Our own script averages the atoms' charges, and gives any maximum of the density on a bond between two like atoms of a non-metal or metalloid to those atoms.", "The remaining notes are on the crystal's structure and ground state.", "The gap in r²SCAN is typically 20 to 30% too narrow, by our tests."], "values": {"mean_charges_e": {"Na": 0.9, "H": 0.68, "P": 3.87, "O": -1.56}, "charges_of_unlike_sites_e": {"O1": -1.56, "O2": -1.6, "O3": -1.49, "O4": -1.6, "O5": -1.56, "O6": -1.56, "O7": -1.57, "O8": -1.6, "O9": -1.53}, "mean_basin_volumes_Å3": {"Na": 8.2, "H": 1.2, "P": 2.9, "O": 16.8}}, "structure": {"cell": {"a": 6.724, "b": 7.056, "c": 7.703, "alpha": 92.66, "beta": 102.48, "gamma": 89.49}, "sites": [["Na", "2i", 0.0828, 0.1403, 0.3499], ["Na", "2i", 0.4126, 0.8479, 0.641], ["H", "2i", 0.3, 0.4689, 0.3111], ["P", "2i", 0.0408, 0.6632, 0.2706], ["P", "2i", 0.2687, 0.8664, 0.048], ["P", "2i", 0.4008, 0.3392, 0.7269], ["O", "2i", 0.0906, 0.8083, 0.4186], ["O", "2i", 0.0947, 0.7256, 0.0926], ["O", "2i", 0.1431, 0.4682, 0.3101], ["O", "2i", 0.1914, 0.3881, 0.7893], ["O", "2i", 0.2163, 0.8854, 0.8533], ["O", "2i", 0.2933, 0.0336, 0.1737], ["O", "2i", 0.3716, 0.1873, 0.5834], ["O", "2i", 0.4689, 0.7341, 0.0902], ["O", "2i", 0.4874, 0.5255, 0.6939]], "relaxed_in": "r²SCAN", "starting_structure": "a calculated one from the Materials Project"}, "ground_state": {"method": "r²SCAN", "program": "our DFT code", "energy_above_hull_meV_per_atom": 0, "magnetic_order": "none"}, "run_times": {"this_property": ["Our DFT code, r²SCAN single point with Bader charges (30 atoms, 120 k-points): 27 s on 16 vCPUs (AMD EPYC)."]}}